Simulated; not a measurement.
{"fragment": "Al(CH3)Cl2", "formula": "AlCH3Cl2", "face": "Al₃Sc(111)", "about": "Part of a network of reactions for the thermal atomic layer deposition of Al3Sc on itself. The slab was cut from the crystal at rev-vdW-DF2's lattice (a = 4.094 Å), and is 7.3 Å thick, with its lowest 50% of atoms held and Al and Sc outermost. In rev-vdW-DF2 it had the lowest surface energy of 9 endings of 5 low-index faces that aren't polar, each in its smallest cell, at chemical potentials midway between those of the film's equilibria with its two neighbouring solids. In rev-vdW-DF2's tests of this slab with Cl, CO and an adatom, a finer k-mesh than the energies' moved an energy of adsorption by up to 0.03 eV (2.3%), a wider cell (where the site was the same) by 0.04 eV (2.8%), and more held layers by 0.11 eV (7.6%), where the percentages are of those energies' mean size.", "method": "Plane-wave PAW DFT. rev-vdW-DF2 made the structures and vibrations, from starts that learned potentials proposed, and r²SCAN+rVV10, optB88-vdW and RPBE are single points on those structures. optB88-vdW is close kin to rev-vdW-DF2, so their agreement shows little, and RPBE has no dispersion, so it binds large fragments too weakly. A star marks what is adsorbed. Each fragment is alone in its cell on a clean face, where a film that grows is crowded and rough. Energies are electronic, with no zero-point energy unless they say so. The slab is Al48Sc16, with its lowest 32 atoms held, in a cell of 1.16 nm² by 25 Å, with a dipole correction. Its k-mesh is 2×2 shifted for structures and 3×3 shifted for energies, which are extrapolated from a Gaussian smearing of 0.2 eV. Each energy had a search for lower electronic states. rev-vdW-DF2's also tested for a magnet, and the other methods have spin only where it found one. Free molecules and solids were relaxed in rev-vdW-DF2 too, in cells and meshes of their own, and each method has one cutoff for them and the slab. Atoms count as bonded within 1.22 times the sum of their covalent radii plus 0.1 Å, and hollows of different stacking aren't told apart. Wavenumbers are with the slab held still, so by the reduced mass the stretch of a bond to one of its atoms is too low, by up to about half where that atom is much the lighter.", "search": "The learned potential PET-MAD relaxed 112 starts, which were made by docking it at random sites. It then tried 64 changes to the lowest. Another learned potential relaxed 144 more starts. DFT relaxed 5 of the proposed structures.", "known_errors": ["Against 9 binding energies of H, O and small molecules on Ru, Rh and Ir, derived from measurements, the mean absolute error was 0.33 eV (29% of the mean size) in rev-vdW-DF2, 0.49 (43%) in r²SCAN+rVV10, 0.33 (29%) in optB88-vdW and 0.29 (25%) in RPBE. In rev-vdW-DF2, all of them were too strong. RPBE's error is mostly that of NH₃ and two alkanes, which it binds too weakly or not at all. In rev-vdW-DF2, 7 differences between them of over 0.2 eV (0.61 on average) were 25% off, and 100% had the right sign. So rev-vdW-DF2 missed our pass mark (0.2 eV and 25%, with differences under 50% off and 85% right in sign). Trends between faces are barely tested. No measured case had a halogen, a precursor or a large ligand, or was on Mo or a compound.", "In all 26 whole reactions that were checked against tabulated enthalpies (of metal halides, carbonyls and RuO₄), all four methods put the way from the gaseous precursor to the film too far uphill, by a mean 1.6 to 1.9 eV a molecule (47% to 57% of the mean size). Their spread doesn't show this error, and how it's shared among the steps is unknown.", "A random 75 early fragments were searched again, about three times as hard and from another seed. In rev-vdW-DF2 that found a state over 0.1 eV lower (3% of a mean formation energy) in 6 of them, by at most 0.8 eV. The larger ones among them had had about 50 to 65 starts on PET-MAD, where later ones have 112."], "first_starts_that_became_something_else_on_PET-MAD": {"Al(CH3)Cl* + Cl*": 2, "AlCl2* + CH3*": 2, "AlCl* + CH3* + Cl*": 1, "Al* + CH3* + 2 Cl*": 1}, "adsorption_energy_eV": {"reaction": "Al(CH3)Cl2(g) → Al(CH3)Cl2*", "rev-vdW-DF2": -1.7, "r²SCAN+rVV10": -1.76, "optB88-vdW": -1.73, "RPBE": -0.78, "range": "0.98 eV, 66% of their mean size (0.06 eV without RPBE)", "signs": "agree"}, "formation_energy_eV": {"reaction": "Al(solid) + CH4(g) + 2 HCl(g) → Al(CH3)Cl2* + 1.5 H2(g)", "rev-vdW-DF2": -3.23, "r²SCAN+rVV10": -3.3, "optB88-vdW": -3.51, "RPBE": -2.2, "range": "1.31 eV, 43% of their mean size (0.28 eV without RPBE)", "signs": "agree"}, "desorption": {"about": "Whole, by detailed balance with an ideal gas, assuming that every collision sticks with no barrier, on 15 sites a nm². It may react sooner. The adsorbate's atoms vibrate harmonically on a rigid slab, with imaginary modes and those under 50 cm⁻¹ raised to that, which understates the entropy of what is loosely bound.", "°C": [200, 300, 400], "rev-vdW-DF2_zero_point_change_on_adsorbing_eV": 0.0, "free_energy_of_adsorption_at_10_Pa_eV": {"rev-vdW-DF2": [-0.43, -0.18, 0.07], "r²SCAN+rVV10": [-0.49, -0.24, 0.01], "optB88-vdW": [-0.46, -0.21, 0.04], "RPBE": [0.49, 0.74, 0.99]}, "log10_rate_constant_per_s": {"rev-vdW-DF2": [-0.7, 2.3, 4.3], "r²SCAN+rVV10": [-1.3, 1.7, 3.9], "optB88-vdW": [-1.0, 2.0, 4.1], "RPBE": [9.1, 10.3, 11.2], "range": [10.4, 8.6, 7.3], "range_without_RPBE": [0.6, 0.6, 0.4]}}, "in_rev-vdW-DF2": {"bonded": "Al to 2 Al and 1 Sc; Cl to 1 Sc; Cl to 1 Al and 1 Sc", "bonds_to_the_slab_Å": {"Al1–Al(s)": [2.65, 3.0], "Al1–Sc(s)": [3.15], "Cl6–Sc(s)": [2.63], "Cl7–Al(s)": [2.78], "Cl7–Sc(s)": [2.78]}, "own_bonds_Å": {"Al1–C2": 1.96, "C2–H3": 1.1, "C2–H4": 1.1, "C2–H5": 1.1, "Al1–Cl6": 2.26, "Al1–Cl7": 2.42}, "bader_charge_e": -0.86, "bader_charges_e": {"Al1": 1.48, "C2": -0.7, "H3": 0.01, "H4": 0.0, "H5": 0.01, "Cl6": -0.82, "Cl7": -0.84}, "work_function_eV": {"clean": 4.43, "with_it": 4.58}, "d_band_centre_of_the_bonded_atoms_when_clean_eV": 1.95, "largest_move_of_a_slab_atom_Å": 0.25, "wavenumbers_cm-1": "55 57 59 73 84 106 132 146 162 213 244 343 622 654 669 1168 1394 1397 2933 3014 3016", "poses_and_their_eV_above_it_on_the_structures_mesh": [["Al to 2 Al and 1 Sc; Cl to 1 Sc; Cl to 1 Al and 1 Sc", 0.0], ["Al to 2 Al and 1 Sc; Cl to 1 Al and 1 Sc; Cl to 1 Sc", 0.02], ["Al to 2 Al and 1 Sc; Cl to 1 Sc (×2)", 0.1], ["Al to 2 Al and 1 Sc; Cl to 1 Al", 0.42]], "structure_Å": "Al1 0.00 0.00 2.23; C2 0.08 1.16 3.80; H3 0.27 0.58 4.71; H4 0.89 1.91 3.69; H5 -0.87 1.70 3.92; Cl6 -1.55 -1.60 2.62; Cl7 2.23 -0.93 2.19; Sc(s) -1.84 -1.30 0.03; Al(s) 0.97 -1.40 -0.25; Al(s) -0.40 1.25 -0.08; Sc(s) 3.86 -1.27 -0.04"}, "run_times": ["a search for a fragment's poses with the learned potential PET-MAD (71 atoms): 343 s on 16 vCPUs (AMD EPYC).", "relaxations with a learned potential, and not DFT (71 atoms): 16 s on one shared H100.", "rev-vdW-DF2 relaxation of a slab, 6 runs (64 to 71 atoms): 17 to 174 s each on 16 vCPUs (AMD EPYC).", "rev-vdW-DF2 single point on a slab, with a search for lower electronic states, 3 runs (64 to 71 atoms): 14 to 227 s each on 16 vCPUs (AMD EPYC, Intel Xeon).", "r²SCAN+rVV10 single point on a slab, with a search for lower electronic states, 2 runs (64 to 71 atoms): 59 to 188 s each on 16 vCPUs (AMD EPYC, Intel Xeon).", "optB88-vdW single point on a slab, with a search for lower electronic states, 2 runs (64 to 71 atoms): 23 to 52 s each on 16 vCPUs (AMD EPYC).", "RPBE single point on a slab, with a search for lower electronic states, 2 runs (64 to 71 atoms): 12 to 30 s each on 16 vCPUs (AMD EPYC).", "rev-vdW-DF2 force constants of an adsorbate by finite differences in the DFT code, 2 runs (71 atoms): 157 to 389 s each on 16 vCPUs (AMD EPYC)."]}